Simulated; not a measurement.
{"formula": "Hf2Ir2Au", "space_group": "P4/mbm", "property": "relaxed structure and formation energy", "method": {"name": "r²SCAN", "program": "dft", "known_error": "On alloys and other crystals with few anions or none in our tests, it missed measured formation enthalpies by 0.05 eV per atom and volumes by 1.5% on average. Its competing phases and elements may have used any of our builds. Put on one zero, their energies agreed within 0.13 meV per atom in nine of ten, but about one magnetic run in fifty ended in another state."}, "notes": ["A learned potential took the relaxation's first steps, and DFT finished it. No distortion of lower symmetry was looked for, except any that an order of spins or orbitals brings, so the crystal may be unstable against one.", "The values with spin–orbit coupling rest on a further run, with no atom moved. All the others leave it out.", "The hull is built from a list of measured and predicted phases of these elements, in the same method. Most of those were relaxed by a learned potential and then loosely by DFT, which in a few left the potential's cell as it was.", "In our tests the cohesive energies of 22 transition metals missed by 0.4 eV per atom on average, and a compound carries its elements' errors in proportion.", "The states at the Fermi level are averaged over about 0.1 eV.", "The formation energy is relative to hcp Hf, fcc Ir and fcc Au.", "Our list of phases has no other structure of this formula, so none was compared."], "values": {"formation_energy_eV_per_atom": -0.806, "energy_above_hull_meV_per_atom": 75, "cohesive_energy_eV_per_atom": 6.88, "band_gap_eV": 0.0, "states_at_fermi_level_per_eV_per_atom": 0.52, "unenhanced_sommerfeld_coefficient_mJ_per_K2_per_mol_of_atoms": 1.22, "density_g_per_cm3": 17.3, "volume_Å3_per_atom": 18.02, "magnetic_order": "none", "formation_energy_with_spin_orbit_eV_per_atom": -0.808, "band_gap_with_spin_orbit_eV": 0.0, "states_at_fermi_level_with_spin_orbit_per_eV_per_atom": 0.47, "dimensions_of_bonding": 3, "is_polar": false, "nearest_neighbours_Å": {"Hf–Ir": 2.68, "Ir–Au": 2.95}, "neighbours": {"Hf": "6 Ir (2 at 2.68 and 4 at 2.75 Å), 3 Hf (2 at 3.12 and 1 at 3.45 Å) and 4 Au at 3.25 Å", "Ir": "6 Hf (2 at 2.68 and 4 at 2.75 Å), 3 Ir (1 at 2.94 and 2 at 3.12 Å) and 2 Au at 2.95 Å", "Au": "4 Ir at 2.95 Å, 2 Au at 3.12 Å and 8 Hf at 3.25 Å"}, "lowest_mixture_of_other_formulas": [{"formula": "HfIr", "space_group": "Cmcm", "share_of_atoms": 0.533, "formation_energy_eV_per_atom": -1.053, "structure_is_by_analogy": true}, {"formula": "HfAu3", "space_group": "Pmmn", "share_of_atoms": 0.267, "formation_energy_eV_per_atom": -0.505, "structure_is_from": "the Materials Project"}, {"formula": "HfIr2", "space_group": "I4_1/amd", "share_of_atoms": 0.2, "formation_energy_eV_per_atom": -0.923, "structure_is_from": "OQMD"}], "energy_above_that_mixture_meV_per_atom": 75}, "structure": {"cell": {"a": 7.596, "c": 3.122}, "sites": [["Hf", "4g", 0.1607, 0.6607, 0], ["Ir", "4h", 0.3633, 0.8633, 0.5], ["Au", "2b", 0, 0, 0.5]], "relaxed_in": "r²SCAN", "before_relaxation": {"source": "a calculated one from the Alexandria database", "space_group": "P4/mbm", "cell": {"a": 7.646, "c": 3.13}, "sites": [["Hf", "4g", 0.1607, 0.6607, 0], ["Ir", "4h", 0.3636, 0.8636, 0.5], ["Au", "2b", 0, 0, 0.5]]}}, "notes_on_the_results": {"notes": ["No lower state came from starting with parallel or opposed spins."]}, "run_times": {"relaxation_and_ground_state": ["The learned potential PET-MAD, first guess at the structure, which DFT may not use (10 atoms): 12 s on 4 vCPUs (AMD EPYC).", "r²SCAN single point, 8 runs (10 atoms): from 13 s (192 k-points, light settings) to 57 s (192 k-points, spin-polarised, light settings) on 4 vCPUs (Intel Xeon), summing to 3.7 min.", "r²SCAN single point, 3 runs (20 atoms, 96 k-points, spin-polarised, light settings): 13 to 24 s each on 16 vCPUs (Intel Xeon), summing to 56 s.", "r²SCAN relaxation (10 atoms, 216 k-points, 5 steps): 43 s on 4 vCPUs (Intel Xeon).", "r²SCAN relaxation (10 atoms, 500 k-points, 4 steps): 21 s on 16 vCPUs (Intel Xeon).", "r²SCAN single point with band energies (10 atoms, 252 k-points, bands at 141 k-points): 19 s on 16 vCPUs (Intel Xeon).", "r²SCAN single point with density of states (10 atoms, 108 k-points, 864-point k-mesh for the density of states): 41 s on 4 vCPUs (Intel Xeon).", "r²SCAN+SOC single point with density of states (10 atoms, 108 k-points, 864-point k-mesh for the density of states): 43 s on 16 vCPUs (Intel Xeon).", "Together these used 58 vCPU-minutes."]}}